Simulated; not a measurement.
{"formula": "Y6SnSi2", "space_group": "Immm", "property": "relaxed structure and formation energy", "method": {"name": "r²SCAN", "program": "dft", "known_error": "On alloys and other crystals with few anions or none in our tests, it missed measured formation enthalpies by 0.05 eV per atom and volumes by 1.5% on average. Its competing phases and elements may have used any of our builds. Put on one zero, their energies agreed within 0.13 meV per atom in nine of ten, but about one magnetic run in fifty ended in another state."}, "notes": ["A learned potential took the relaxation's first steps, and DFT finished it. No distortion of lower symmetry was looked for, except any that an order of spins or orbitals brings, so the crystal may be unstable against one.", "The values with spin–orbit coupling rest on a further run, with no atom moved and the spins started along c. All the others leave it out.", "The hull is built from a list of measured and predicted phases of these elements, in the same method. Most of those were relaxed by a learned potential and then loosely by DFT, which in a few left the potential's cell as it was.", "In our tests the cohesive energies of 22 transition metals missed by 0.4 eV per atom on average, and a compound carries its elements' errors in proportion.", "The states at the Fermi level are averaged over about 0.1 eV.", "A label such as Y1 counts that element's sites, in the structure's order.", "The formation energy is relative to hcp Y (ferromagnetic in r²SCAN, unlike the real metal; the moments lower that metal by about 40 meV per Y atom), grey Sn and diamond Si.", "Our list of phases has no other structure of this formula, so none was compared.", "r²SCAN puts grey tin, the reference for Sn, about 0.1 eV per atom too far below white tin, the metal (against the real difference in Mehl et al., arXiv:2010.07168). So a metal's formation energy can be about 0.1 eV too high for each Sn atom, as our fit to measured intermetallics also finds, with a wide scatter. That changes its energy above the hull only where elemental Sn is a competing phase."], "caution": "Some of these results are doubtful; see the notes after them.", "values": {"formation_energy_eV_per_atom": -0.675, "energy_above_hull_meV_per_atom": 46, "cohesive_energy_eV_per_atom": 4.82, "band_gap_eV": 0.0, "states_at_fermi_level_per_eV_per_atom": 0.49, "unenhanced_sommerfeld_coefficient_mJ_per_K2_per_mol_of_atoms": 1.16, "density_g_per_cm3": 4.94, "volume_Å3_per_atom": 26.46, "magnetic_order": "ferrimagnetic", "kind_of_order_is_decided_in_this_method": false, "net_moment_μB_per_formula_unit": 0.19, "formation_energy_with_spin_orbit_eV_per_atom": -0.676, "band_gap_with_spin_orbit_eV": 0.0, "states_at_fermi_level_with_spin_orbit_per_eV_per_atom": 0.5, "dimensions_of_bonding": 3, "is_polar": false, "nearest_neighbours_Å": {"Si–Si": 2.39, "Y–Si": 2.88, "Y–Sn": 3.17}, "neighbours": {"Y1": "2 Si at 2.96 and 3.24 Å, 2 Sn at 3.17 and 3.34 Å and 8 Y at 3.51 to 3.62 Å", "Y2": "3 Si (1 at 2.88 and 2 at 2.95 Å), 1 Sn at 3.37 Å and 10 Y at 3.51 to 3.87 Å", "Y3": "3 Si (2 at 3.01 and 1 at 3.20 Å), 2 Sn at 3.19 and 3.72 Å and 9 Y at 3.58 to 3.78 Å", "Sn1": "8 Y (4 at 3.17 and 4 at 3.19 Å)", "Sn2": "12 Y (4 at 3.34, 4 at 3.37 and 4 at 3.72 Å) [icosahedron]", "Si1 and Si2": "1 Si at 2.39 to 2.48 Å and 8 Y at 2.88 to 3.24 Å"}, "shortest_distances_of_other_pairs_Å": {"Sn–Si": 3.61}, "lowest_mixture_of_other_formulas": [{"formula": "Y5Si3", "space_group": "P6_3/mcm", "share_of_atoms": 0.593, "formation_energy_eV_per_atom": -0.784, "structure_is_from": "the Materials Project"}, {"formula": "Y5Sn3", "space_group": "P6_3/mcm", "share_of_atoms": 0.296, "formation_energy_eV_per_atom": -0.866, "structure_is_from": "the Materials Project"}, {"formula": "Y", "share_of_atoms": 0.111}], "energy_above_that_mixture_meV_per_atom": 46}, "structure": {"cell": {"a": 9.501, "b": 9.692, "c": 10.346}, "sites": [["Y", "8l", 0, 0.2043, 0.2395], ["Y", "8m", 0.2965, 0, 0.321], ["Y", "8n", 0.2776, 0.1845, 0], ["Sn", "2a", 0, 0, 0], ["Sn", "2c", 0.5, 0.5, 0], ["Si", "4g", 0, 0.372, 0], ["Si", "4j", 0.5, 0, 0.1153]], "relaxed_in": "r²SCAN", "before_relaxation": {"source": "a calculated one from the Alexandria database", "space_group": "Immm", "cell": {"a": 9.505, "b": 9.686, "c": 10.319}, "sites": [["Y", "8l", 0, 0.2049, 0.2402], ["Y", "8m", 0.2969, 0, 0.3211], ["Y", "8n", 0.2779, 0.1847, 0], ["Sn", "2a", 0, 0, 0], ["Sn", "2c", 0.5, 0.5, 0], ["Si", "4g", 0, 0.371, 0], ["Si", "4j", 0.5, 0, 0.1155]]}}, "notes_on_the_results": {"notes": ["The magnetic order is undecided, since the lowest states are too close to rank with confidence. DFT often gives a metal weak moments that the real one lacks, so this one's may not be real."]}, "run_times": {"relaxation_and_ground_state": ["The learned potential PET-MAD, first guess at the structure, which DFT may not use (18 atoms): 11 s on 4 vCPUs (AMD EPYC).", "r²SCAN single point, 2 runs (18 atoms): 22 s (96 k-points, light settings) and 42 s (3×3×3 k-mesh, spin-polarised) on 4 vCPUs (AMD EPYC).", "r²SCAN single point, 14 runs: from 14 s (18 atoms, 192 k-points) to 2.3 min (36 atoms, 108 k-points, spin-polarised) on 16 vCPUs (AMD EPYC), summing to 13 min.", "r²SCAN relaxation, 3 runs: from 17 s (18 atoms, 96 k-points, 6 steps) to 2.3 min (36 atoms, 48 k-points, spin-polarised, 5 steps) on 16 vCPUs (AMD EPYC), summing to 3.4 min.", "r²SCAN single point with band energies (36 atoms, 108 k-points, bands at 73 k-points, spin-polarised): 3.4 min on 16 vCPUs (AMD EPYC).", "r²SCAN single point with density of states (36 atoms, 18 k-points, 144-point k-mesh for the density of states, spin-polarised): 70 s on 16 vCPUs (AMD EPYC).", "r²SCAN+SOC single point with density of states (36 atoms, 18 k-points, 144-point k-mesh for the density of states): 4.1 min on 16 vCPUs (AMD EPYC).", "Together these used 6.7 vCPU-hours."]}}